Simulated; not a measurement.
{"material": "NiSi on InGaP₂(110)", "family": "semiconductors under one contact", "design": {"semiconductor": "InGaP2", "face": "(110)", "contact": "NiSi"}, "name": "NiSi on InGaP₂(110)", "semiconductor": "InGaP2", "semiconductor_face": "(110)", "contact": "NiSi", "contact_structure": "MnP type", "contact_space_group": "Pnma", "spin": "none, so any magnetic order is left out", "terminating_element": null, "segregated_element": null, "method": "Periodic cells of alternating semiconductor and contact, each with two interfaces and its own orientation of the contact, which takes the strain. The learned potential PET-MAD chose each cell's endings and arrangement. Our DFT code then relaxed all but the semiconductor's middle in r²SCAN (PAW, 480 eV). A barrier joins r²SCAN's Fermi level to the bulk's HSE06 band edges through the electrostatic potential in that middle, with spin–orbit coupling in the valence edge. It and the interface energy are means of the cell's two interfaces. The interface energy is against the bulk semiconductor and the strained contact, whose strain energy is the learned potential's, at the chemical potentials given, which are in the middle of any range that is left free, and against the pure element for any added atoms. That with no reservoir has each cell at the potentials that favour it least, of those that the two crystals allow with the difference between the two mixed elements held as given. A relaxation has settled once its forces are under 0.12 eV/Å and the next step promises under 0.03 eV, or once they are under 0.35 eV/Å and two steps have gained under 0.03 eV.", "check_against_measurements": {"summary": "The calculated electron barriers were compared with 84 published values, for cleanly laid metals and a few silicides on 16 semiconductors, and their difference between two semiconductors under one contact was 0.42 eV off (root mean square), or 0.38 eV without two partly finished cases. Diamond, SiC, GaN and ZnO were then set aside, as their barriers had been 0.6 to 1.2 eV off in separate checks of changing the contact, and on the other eleven it was 0.30 eV off, against 0.58 eV for predicting none, with barriers that were 0.16 eV too low on average, and nearly 0.4 eV on ZnS, ZnTe and CdTe. The difference between two contacts on one III–V crystal was worse than predicting none, and so was that between two nitrides or other such compounds on Si or Ge. On Ge, counting a later comparison, six of the seven contacts that were calculated under 0.35 eV measure 0.49 to 0.60. The ordered alloys, InAs, GaSb, AlSb, AlP, BP, BAs, BeTe, CdSe, the polar faces of CdS, compound contacts on any of these but Si and Ge, hole barriers, interface energies and the effect of changing the face are unchecked.", "properties": {"electron barrier": {"bar": "missed, with an error in a change of 0.42 eV, against a bar of 0.40 and 1.50 for predicting no change, once two partly finished cases are counted", "least_change_taken_as_resolved": "0.45 eV"}}, "failed": {"a barrier's change between two contacts on one III–V crystal": "an error in a change of 0.22 eV, against a bar of 0.40 and 0.17 for predicting no change", "a barrier's change between two nitrides or other such compounds on Si or Ge": "an error in a change of 0.36 eV, against a bar of 0.40 and 0.26 for predicting no change"}}, "notes": ["every interface is clean and at 0 K; the search lets the outer 3 to 4 Å of each crystal mix, which for a reactive metal can take up most or all of the contact, as that may be only 11 Å thick", "the search is short and can miss the lowest arrangement, and the barriers have no image lowering or band bending", "the k-mesh is shifted to leave out the zone's centre, so states at a band's very edge aren't sampled; a negative barrier means that the Fermi level lies in the band, and its size is rough", "VASP supplied the band edges' small steps from the k-mesh to the true extrema, and the spin–orbit shift", "the two mixed elements' chemical potentials differ as the energies of formation of InP and GaP do, or as nearly as the contact allows", "InGaP₂ is an ordered crystal, which stands for the alloy with equal parts"], "electron_barrier_eV": 0.75, "hole_barrier_eV": 0.99, "hse06_band_gap_eV": 1.73, "interface_energy_J_per_m2": 1.13, "interface_energy_with_no_reservoir_J_per_m2": 1.5, "values_are": "means over the cells", "cells_without_a_result": 0, "barrier_standard_error_eV": 0.07, "barrier_standard_error_is": "from the 0.14 eV by which such a contact's cells usually scatter", "chemical_potentials_against_the_elements_eV": {"In": -0.35, "Ga": -0.64, "P": -0.35, "Ni": -0.48, "Si": -0.48}, "cells": [{"contact_face": "(100)", "contact_strains_percent": [2.6, -4.4], "area_angstrom2": 91.5, "formula": "Ga24In28Ni62P52Si50", "electron_barrier_eV": 0.58, "hole_barrier_eV": 1.15, "interface_energy_J_per_m2": 1.05, "k_mesh": [6, 2, 1], "largest_force_eV_per_angstrom": 0.054, "relaxation_settled": true, "thickest_mixed_layer_angstrom": 0.4, "contact_atoms": 112, "contact_atoms_over_3.6_angstrom_from_the_semiconductors": 70, "structure_from_the_learned_potential": {"lattice_angstrom": [[0.0, 5.714, 0.0], [-16.008, 0.0, 0.0], [-7.914, 2.745, 40.312]], "species": ["Ni", "Ni", "Ni", "Ni", "Ni", "Ni", "Ni", "Ni", "Ni", "Ni", "Si", "Si", "Si", "Si", "Si", "Si", "Si", "Si", "Si", "Si", "Ni", "Ni", "Ni", "Ni", "Ni", "Ni", "Ni", "Ni", "Ni", "Ni", "Ni", "P", "In", "In", "P", "In", "P", "In", "Ni", "P", "Ga", "P", "P", "P", "P", "Ga", "Ga", "Ga", "In", "In", "In", "In", "P", "P", "P", "P", "Ga", "P", "Ga", "P", "Ga", "P", "Ga", "P", "P", "In", "P", "In", "P", "In", "P", "In", "Ga", "P", "Ga", "P", "Ga", "P", "Ga", "P", "P", "In", "P", "In", "P", "In", "P", "In", "Ga", "P", "Ga", "P", "Ga", "P", "Ga", "P", "P", "In", "P", "In", "P", "In", "P", "In", "Ga", "P", "Ga", "P", "Ga", "P", "Ga", "P", "P", "P", "P", "In", "In", "P", "In", "In", "Ga", "Ga", "Ga", "P", "P", "P", "P", "Ga", "P", "P", "P", "In", "In", "In", "In", "P", "Ni", "Ni", "Ni", "Ni", "Ni", "Ni", "Ni", "Ni", "Ni", "Ni", "Si", "Si", "Si", "Si", "Si", "Si", "Si", "Si", "Si", "Si", "Ni", "Ni", "Ni", "Ni", "Ni", "Ni", "Ni", "Ni", "Ni", "Ni", "Si", "Si", "Si", "Si", "Si", "Si", "Si", "Si", "Si", "Si", "Ni", "Ni", "Ni", "Ni", "Ni", "Ni", "Ni", "Ni", "Ni", "Ni", "Si", "Si", "Si", "Si", "Si", "Si", "Si", "Si", "Si", "Si", "Ni", "Ni", "Ni", "Ni", "Ni", "Ni", "Ni", "Ni", "Ni", "Ni", "Si", "Si", "Si", "Si", "Si", "Si", "Si", "Si", "Si", "Si"], "cartesian_positions_angstrom": [[-14.585, 2.85, -16.429], [-4.784, 2.883, -16.298], [-1.647, 2.854, -16.362], [-11.376, 2.846, -16.258], [-0.127, 0.712, -16.345], [-8.097, 2.85, -16.196], [-13.008, 0.69, -16.278], [-6.465, 0.676, -16.183], [-3.164, 0.723, -16.239], [-9.733, 0.654, -16.118], [-0.096, 4.25, -15.494], [-13.033, 4.203, -15.439], [-3.18, 4.253, -15.402], [-6.392, 4.156, -15.3], [-9.771, 4.138, -15.255], [-4.845, 1.413, -14.597], [-14.628, 1.462, -14.621], [-11.437, 1.312, -14.548], [-8.076, 1.292, -14.47], [-1.54, 1.435, -14.495], [-14.583, 3.614, -13.872], [-15.967, 5.652, -13.804], [-1.606, 3.744, -13.826], [-13.127, 5.702, -13.784], [-3.283, 5.802, -13.768], [-11.593, 3.529, -13.728], [-8.044, 3.552, -13.707], [-4.651, 3.607, -13.733], [-6.35, 5.682, -13.669], [-9.807, 5.652, -13.574], [-0.137, 2.055, -12.695], [-8.013, 5.209, -12.31], [-9.824, 2.343, -12.286], [-6.334, 2.292, -12.273], [-11.628, 5.168, -12.302], [-13.271, 2.175, -12.25], [-15.959, 4.163, -12.175], [-2.892, 2.246, -12.156], [-1.593, 5.666, -11.936], [-3.736, 4.68, -11.969], [-15.898, 5.57, -10.134], [-13.946, 1.259, -10.017], [-2.083, 1.151, -10.005], [-6.05, 1.354, -9.946], [-9.979, 1.42, -9.931], [-8.038, 5.782, -9.971], [-11.898, 5.727, -9.969], [-4.145, 5.661, -9.834], [-1.95, 2.83, -8.055], [-14.001, 2.843, -8.025], [-6.044, 2.883, -7.958], [-9.988, 2.92, -7.935], [-15.987, 4.408, -8.047], [-8.005, 4.448, -8.01], [-12.001, 4.402, -8.007], [-4.003, 4.327, -7.932], [-12.006, 0.0, -6.003], [-14.007, 1.308, -6.003], [-8.004, 0.0, -6.003], [-10.005, 1.308, -6.003], [-4.002, 0.0, -6.003], [-6.003, 1.308, -6.003], [0.0, 0.0, -6.003], [-2.001, 1.308, -6.003], [-12.006, 4.406, -4.002], [-14.007, 2.857, -4.002], [-8.004, 4.406, -4.002], [-10.005, 2.857, -4.002], [-4.002, 4.406, -4.002], [-6.003, 2.857, -4.002], [0.0, 4.406, -4.002], [-2.001, 2.857, -4.002], [-12.006, 0.0, -2.001], [-14.007, 1.308, -2.001], [-8.004, 0.0, -2.001], [-10.005, 1.308, -2.001], [-4.002, 0.0, -2.001], [-6.003, 1.308, -2.001], [0.0, 0.0, -2.001], [-2.001, 1.308, -2.001], [-12.006, 4.406, 0.0], [-14.007, 2.857, 0.0], [-8.004, 4.406, 0.0], [-10.005, 2.857, 0.0], [-4.002, 4.406, 0.0], [-6.003, 2.857, 0.0], [0.0, 4.406, 0.0], [-2.001, 2.857, 0.0], [-12.006, 0.0, 2.001], [-14.007, 1.308, 2.001], [-8.004, 0.0, 2.001], [-10.005, 1.308, 2.001], [-4.002, 0.0, 2.001], [-6.003, 1.308, 2.001], [0.0, 0.0, 2.001], [-2.001, 1.308, 2.001], [-12.006, 4.406, 4.002], [-14.007, 2.857, 4.002], [-8.004, 4.406, 4.002], [-10.005, 2.857, 4.002], [-4.002, 4.406, 4.002], [-6.003, 2.857, 4.002], [0.0, 4.406, 4.002], [-2.001, 2.857, 4.002], [-12.006, 0.0, 6.003], [-14.007, 1.308, 6.003], [-8.004, 0.0, 6.003], [-10.005, 1.308, 6.003], [-4.002, 0.0, 6.003], [-6.003, 1.308, 6.003], [0.0, 0.0, 6.003], [-2.001, 1.308, 6.003], [-12.025, 4.376, 7.989], [-3.99, 4.376, 7.99], [-8.008, 4.433, 7.984], [-9.998, 2.917, 7.933], [-6.017, 2.917, 7.933], [-0.004, 4.406, 8.06], [-14.037, 2.825, 8.045], [-1.979, 2.825, 8.044], [-11.917, 5.69, 9.946], [-4.104, 5.69, 9.947], [-8.011, 5.761, 9.933], [-6.041, 1.362, 9.885], [-9.979, 1.364, 9.886], [-13.978, 1.197, 10.015], [-2.043, 1.198, 10.016], [-0.008, 5.567, 10.189], [-0.008, 4.176, 12.203], [-11.604, 5.08, 12.253], [-4.418, 5.083, 12.255], [-13.358, 2.191, 12.219], [-2.666, 2.189, 12.223], [-6.208, 2.264, 12.219], [-9.815, 2.264, 12.222], [-8.012, 5.086, 12.236], [-9.776, 5.548, 13.5], [-6.247, 5.547, 13.499], [-8.009, 3.424, 13.619], [-4.467, 3.441, 13.667], [-11.554, 3.441, 13.669], [-13.142, 5.609, 13.704], [-2.879, 5.602, 13.707], [-0.008, 5.616, 13.826], [-1.344, 3.525, 13.859], [-14.677, 3.53, 13.857], [-8.008, 1.169, 14.335], [-4.602, 1.209, 14.442], [-11.416, 1.21, 14.446], [-14.573, 1.366, 14.629], [-1.453, 1.361, 14.636], [-9.712, 4.021, 15.176], [-6.309, 4.022, 15.176], [-12.992, 4.113, 15.36], [-3.034, 4.109, 15.362], [-0.009, 4.194, 15.558], [-9.667, 0.544, 16.016], [-6.348, 0.544, 16.019], [-8.009, 2.726, 16.084], [-12.922, 0.592, 16.226], [-3.11, 0.588, 16.23], [-4.7, 2.738, 16.18], [-11.327, 2.742, 16.177], [-0.005, 0.62, 16.382], [-14.481, 2.764, 16.417], [-1.545, 2.763, 16.419], [-11.258, 4.957, 17.092], [-14.422, 4.976, 17.341], [-1.602, 4.98, 17.342], [-4.768, 4.948, 17.1], [-8.006, 4.949, 16.99], [-9.629, 2.087, 17.713], [-12.827, 2.087, 17.924], [-0.006, 2.096, 18.079], [-3.203, 2.084, 17.929], [-6.39, 2.08, 17.721], [-9.614, 5.616, 18.659], [-12.784, 5.619, 18.844], [-0.005, 5.619, 18.954], [-3.244, 5.615, 18.848], [-6.403, 5.609, 18.677], [-11.198, 3.439, 18.79], [-14.392, 3.43, 18.985], [-1.632, 3.429, 18.982], [-4.829, 3.433, 18.804], [-8.007, 3.429, 18.694], [-11.174, 1.261, 19.715], [-14.384, 1.233, 19.892], [-1.639, 1.233, 19.88], [-4.846, 1.254, 19.739], [-8.01, 1.246, 19.618], [-9.598, 4.115, 20.361], [-12.776, 4.106, 20.531], [-0.013, 4.086, 20.611], [-3.239, 4.101, 20.535], [-6.43, 4.099, 20.382], [-9.589, 0.582, 21.294], [-12.752, 0.582, 21.44], [-0.019, 0.567, 21.514], [-3.235, 0.572, 21.452], [-6.449, 0.569, 21.303], [-11.156, 2.76, 21.411], [-14.384, 2.771, 21.555], [-1.64, 2.757, 21.562], [-4.848, 2.754, 21.428], [-8.032, 2.746, 21.32], [-11.138, 4.936, 22.345], [-14.381, 4.972, 22.468], [-1.635, 4.939, 22.494], [-4.858, 4.943, 22.347], [-8.037, 4.922, 22.254], [-9.582, 2.087, 22.99], [-12.732, 2.138, 23.114], [-0.009, 2.088, 23.196], [-3.256, 2.1, 23.14], [-6.468, 2.103, 22.974]]}, "structure_relaxed_in_r2scan": {"lattice_angstrom": [[0.0, 5.714, 0.0], [-16.008, 0.0, 0.0], [-7.911, 2.741, 40.333]], "species": ["Ni", "Ni", "Ni", "Ni", "Ni", "Ni", "Ni", "Ni", "Ni", "Ni", "Si", "Si", "Si", "Si", "Si", "Si", "Si", "Si", "Si", "Si", "Ni", "Ni", "Ni", "Ni", "Ni", "Ni", "Ni", "Ni", "Ni", "Ni", "Ni", "P", "In", "In", "P", "In", "P", "In", "Ni", "P", "Ga", "P", "P", "P", "P", "Ga", "Ga", "Ga", "In", "In", "In", "In", "P", "P", "P", "P", "Ga", "P", "Ga", "P", "Ga", "P", "Ga", "P", "P", "In", "P", "In", "P", "In", "P", "In", "Ga", "P", "Ga", "P", "Ga", "P", "Ga", "P", "P", "In", "P", "In", "P", "In", "P", "In", "Ga", "P", "Ga", "P", "Ga", "P", "Ga", "P", "P", "In", "P", "In", "P", "In", "P", "In", "Ga", "P", "Ga", "P", "Ga", "P", "Ga", "P", "P", "P", "P", "In", "In", "P", "In", "In", "Ga", "Ga", "Ga", "P", "P", "P", "P", "Ga", "P", "P", "P", "In", "In", "In", "In", "P", "Ni", "Ni", "Ni", "Ni", "Ni", "Ni", "Ni", "Ni", "Ni", "Ni", "Si", "Si", "Si", "Si", "Si", "Si", "Si", "Si", "Si", "Si", "Ni", "Ni", "Ni", "Ni", "Ni", "Ni", "Ni", "Ni", "Ni", "Ni", "Si", "Si", "Si", "Si", "Si", "Si", "Si", "Si", "Si", "Si", "Ni", "Ni", "Ni", "Ni", "Ni", "Ni", "Ni", "Ni", "Ni", "Ni", "Si", "Si", "Si", "Si", "Si", "Si", "Si", "Si", "Si", "Si", "Ni", "Ni", "Ni", "Ni", "Ni", "Ni", "Ni", "Ni", "Ni", "Ni", "Si", "Si", "Si", "Si", "Si", "Si", "Si", "Si", "Si", "Si"], "cartesian_positions_angstrom": [[-14.606, 2.863, -16.416], [-4.763, 2.886, -16.306], [-1.642, 2.866, -16.351], [-11.38, 2.85, -16.276], [-0.155, 0.725, -16.332], [-8.107, 2.852, -16.213], [-13.002, 0.709, -16.281], [-6.466, 0.677, -16.189], [-3.148, 0.74, -16.246], [-9.741, 0.66, -16.135], [-0.11, 4.266, -15.455], [-13.03, 4.221, -15.442], [-3.174, 4.281, -15.392], [-6.38, 4.145, -15.303], [-9.778, 4.144, -15.277], [-4.833, 1.41, -14.586], [-14.631, 1.483, -14.586], [-11.424, 1.323, -14.525], [-8.103, 1.302, -14.464], [-1.551, 1.462, -14.442], [-14.57, 3.642, -13.885], [-15.99, 5.686, -13.8], [-1.621, 3.737, -13.827], [-13.105, 5.724, -13.797], [-3.259, 5.824, -13.764], [-11.588, 3.532, -13.76], [-8.052, 3.541, -13.751], [-4.634, 3.606, -13.728], [-6.405, 5.694, -13.708], [-9.797, 5.635, -13.59], [-0.111, 2.104, -12.706], [-8.009, 5.132, -12.305], [-9.831, 2.347, -12.319], [-6.343, 2.296, -12.313], [-11.637, 5.13, -12.308], [-13.257, 2.197, -12.259], [-15.934, 4.19, -12.184], [-2.866, 2.269, -12.122], [-1.578, 5.718, -11.896], [-3.714, 4.698, -11.971], [-15.876, 5.558, -10.164], [-13.925, 1.248, -10.02], [-2.134, 1.128, -9.977], [-6.08, 1.346, -9.974], [-9.985, 1.408, -9.959], [-8.052, 5.757, -9.958], [-11.9, 5.707, -9.952], [-4.165, 5.648, -9.821], [-1.947, 2.828, -8.071], [-14.008, 2.838, -8.037], [-6.05, 2.863, -7.974], [-9.993, 2.896, -7.954], [-15.988, 4.418, -8.049], [-8.012, 4.43, -7.995], [-12.0, 4.387, -7.988], [-4.017, 4.313, -7.916], [-12.006, 0.0, -6.003], [-14.007, 1.308, -6.003], [-8.004, 0.0, -6.003], [-10.005, 1.308, -6.003], [-4.002, 0.0, -6.003], [-6.003, 1.308, -6.003], [0.0, 0.0, -6.003], [-2.001, 1.308, -6.003], [-12.006, 4.406, -4.002], [-14.007, 2.857, -4.002], [-8.004, 4.406, -4.002], [-10.005, 2.857, -4.002], [-4.002, 4.406, -4.002], [-6.003, 2.857, -4.002], [0.0, 4.406, -4.002], [-2.001, 2.857, -4.002], [-12.006, 0.0, -2.001], [-14.007, 1.308, -2.001], [-8.004, 0.0, -2.001], [-10.005, 1.308, -2.001], [-4.002, 0.0, -2.001], [-6.003, 1.308, -2.001], [0.0, 0.0, -2.001], [-2.001, 1.308, -2.001], [-12.006, 4.406, 0.0], [-14.007, 2.857, 0.0], [-8.004, 4.406, 0.0], [-10.005, 2.857, 0.0], [-4.002, 4.406, 0.0], [-6.003, 2.857, 0.0], [0.0, 4.406, 0.0], [-2.001, 2.857, 0.0], [-12.006, 0.0, 2.001], [-14.007, 1.308, 2.001], [-8.004, 0.0, 2.001], [-10.005, 1.308, 2.001], [-4.002, 0.0, 2.001], [-6.003, 1.308, 2.001], [0.0, 0.0, 2.001], [-2.001, 1.308, 2.001], [-12.006, 4.406, 4.002], [-14.007, 2.857, 4.002], [-8.004, 4.406, 4.002], [-10.005, 2.857, 4.002], [-4.002, 4.406, 4.002], [-6.003, 2.857, 4.002], [0.0, 4.406, 4.002], [-2.001, 2.857, 4.002], [-12.006, 0.0, 6.003], [-14.007, 1.308, 6.003], [-8.004, 0.0, 6.003], [-10.005, 1.308, 6.003], [-4.002, 0.0, 6.003], [-6.003, 1.308, 6.003], [0.0, 0.0, 6.003], [-2.001, 1.308, 6.003], [-12.021, 4.363, 7.973], [-3.992, 4.363, 7.973], [-8.007, 4.416, 7.97], [-9.997, 2.9, 7.947], [-6.016, 2.9, 7.946], [-0.002, 4.408, 8.062], [-14.039, 2.816, 8.057], [-1.975, 2.817, 8.057], [-11.918, 5.674, 9.932], [-4.099, 5.674, 9.932], [-8.008, 5.747, 9.915], [-6.041, 1.354, 9.901], [-9.976, 1.353, 9.903], [-13.968, 1.192, 10.024], [-2.051, 1.193, 10.024], [-0.006, 5.579, 10.198], [-0.012, 4.168, 12.212], [-11.616, 5.048, 12.252], [-4.404, 5.047, 12.251], [-13.329, 2.181, 12.235], [-2.69, 2.179, 12.236], [-6.204, 2.27, 12.24], [-9.815, 2.269, 12.242], [-8.01, 5.03, 12.232], [-9.768, 5.544, 13.504], [-6.253, 5.545, 13.502], [-8.009, 3.42, 13.64], [-4.471, 3.438, 13.693], [-11.548, 3.439, 13.693], [-13.118, 5.621, 13.721], [-2.904, 5.621, 13.723], [-0.01, 5.631, 13.812], [-1.369, 3.536, 13.863], [-14.658, 3.538, 13.859], [-8.008, 1.166, 14.303], [-4.618, 1.215, 14.418], [-11.403, 1.214, 14.42], [-14.568, 1.378, 14.599], [-1.459, 1.377, 14.607], [-9.706, 4.031, 15.174], [-6.31, 4.036, 15.173], [-12.988, 4.12, 15.358], [-3.036, 4.119, 15.359], [-0.009, 4.218, 15.52], [-9.655, 0.544, 16.012], [-6.354, 0.546, 16.014], [-8.003, 2.721, 16.077], [-12.931, 0.61, 16.22], [-3.101, 0.606, 16.228], [-4.712, 2.74, 16.177], [-11.312, 2.741, 16.174], [-0.006, 0.633, 16.387], [-14.504, 2.778, 16.41], [-1.523, 2.778, 16.416], [-11.253, 4.973, 17.088], [-14.416, 4.995, 17.345], [-1.606, 4.998, 17.347], [-4.773, 4.965, 17.101], [-8.004, 4.966, 16.999], [-9.624, 2.1, 17.701], [-12.823, 2.106, 17.911], [-0.007, 2.117, 18.091], [-3.206, 2.103, 17.919], [-6.39, 2.094, 17.714], [-9.616, 5.624, 18.668], [-12.762, 5.625, 18.849], [-0.006, 5.624, 18.956], [-3.26, 5.622, 18.856], [-6.402, 5.62, 18.686], [-11.191, 3.451, 18.797], [-14.38, 3.442, 18.987], [-1.644, 3.44, 18.984], [-4.829, 3.448, 18.815], [-8.009, 3.441, 18.699], [-11.162, 1.269, 19.717], [-14.368, 1.231, 19.891], [-1.648, 1.227, 19.891], [-4.86, 1.263, 19.742], [-8.009, 1.254, 19.616], [-9.593, 4.116, 20.37], [-12.767, 4.109, 20.539], [-0.004, 4.085, 20.621], [-3.252, 4.1, 20.55], [-6.435, 4.112, 20.386], [-9.57, 0.596, 21.293], [-12.739, 0.592, 21.446], [0.0, 0.577, 21.516], [-3.266, 0.585, 21.451], [-6.468, 0.586, 21.321], [-11.151, 2.764, 21.417], [-14.368, 2.776, 21.562], [-1.636, 2.765, 21.558], [-4.881, 2.765, 21.435], [-8.018, 2.753, 21.335], [-11.115, 4.953, 22.36], [-14.366, 4.985, 22.487], [-1.639, 4.96, 22.492], [-4.881, 4.959, 22.371], [-8.041, 4.93, 22.283], [-9.579, 2.09, 22.998], [-12.721, 2.15, 23.13], [-0.011, 2.104, 23.191], [-3.261, 2.118, 23.132], [-6.478, 2.121, 23.01]]}}, {"contact_face": "(110)", "contact_strains_percent": [2.6, -1.7], "area_angstrom2": 68.6, "formula": "Ga23In21Ni36P45Si32", "electron_barrier_eV": 0.83, "hole_barrier_eV": 0.9, "interface_energy_J_per_m2": 1.02, "rough_electron_barriers_at_the_semiconductors_upper_and_lower_faces_from_the_field_in_its_middle_eV": [0.92, 0.74], "k_mesh": [6, 2, 1], "largest_force_eV_per_angstrom": 0.075, "relaxation_settled": true, "thickest_mixed_layer_angstrom": 0.0, "contact_atoms": 68, "contact_atoms_over_3.6_angstrom_from_the_semiconductors": 37, "structure_from_the_learned_potential": {"lattice_angstrom": [[0.0, 5.714, 0.0], [-12.006, 0.0, 0.0], [-5.256, 2.634, 41.153]], "species": ["Ni", "Ni", "Ni", "Ni", "Si", "Si", "Si", "Si", "Ni", "Ni", "Ni", "Ni", "Si", "Si", "Si", "Si", "Ni", "Ni", "Ni", "Ni", "P", "P", "Ga", "P", "Ga", "Ga", "In", "P", "In", "In", "P", "P", "P", "P", "Ga", "P", "Ga", "Ga", "In", "In", "In", "P", "P", "P", "Ga", "P", "Ga", "P", "Ga", "P", "P", "In", "P", "In", "P", "In", "Ga", "P", "Ga", "P", "Ga", "P", "P", "In", "P", "In", "P", "In", "Ga", "P", "Ga", "P", "Ga", "P", "P", "In", "P", "In", "P", "In", "Ga", "P", "Ga", "P", "Ga", "P", "P", "P", "P", "In", "In", "In", "Ga", "Ga", "P", "P", "Ga", "P", "P", "In", "P", "In", "P", "In", "Ga", "Ga", "P", "P", "P", "Ni", "Ni", "Ni", "Ni", "Si", "Si", "Si", "Si", "Ni", "Ni", "Ni", "Ni", "Si", "Si", "Si", "Si", "Ni", "Ni", "Ni", "Ni", "Si", "Si", "Si", "Si", "Ni", "Ni", "Ni", "Ni", "Si", "Si", "Si", "Si", "Ni", "Ni", "Ni", "Ni", "Si", "Si", "Si", "Si", "Ni", "Ni", "Ni", "Ni", "Si", "Si", "Si", "Si"], "cartesian_positions_angstrom": [[-0.313, 5.695, -18.008], [-6.3, 5.656, -18.081], [-9.393, 2.822, -18.024], [-3.384, 2.835, -18.001], [-4.104, 0.662, -17.642], [-10.141, 0.638, -17.537], [-7.75, 1.445, -17.253], [-1.753, 1.47, -17.095], [-2.488, 5.026, -16.802], [-8.47, 4.975, -16.741], [-11.594, 2.175, -16.67], [-5.577, 2.172, -16.635], [-6.369, 4.265, -16.256], [-0.292, 4.385, -16.086], [-9.948, 3.524, -15.833], [-3.983, 3.659, -15.783], [-4.876, 5.749, -15.626], [-1.897, 2.976, -15.467], [-7.796, 2.776, -15.428], [-10.511, 5.662, -15.359], [-6.204, 1.403, -14.474], [-9.792, 1.789, -14.361], [-8.086, 5.566, -14.309], [-1.942, 1.437, -13.937], [-0.237, 5.576, -13.808], [-3.57, 5.495, -13.779], [-6.007, 2.812, -12.282], [-7.986, 4.452, -12.142], [-9.991, 2.891, -12.065], [-1.973, 2.8, -11.835], [-0.008, 4.386, -11.827], [-3.987, 4.319, -11.845], [-6.004, 1.348, -10.135], [-9.979, 1.31, -10.069], [-7.974, 5.712, -10.088], [-2.001, 1.244, -9.881], [-4.038, 5.718, -9.929], [-11.978, 5.723, -9.892], [-6.026, 2.828, -8.046], [-9.961, 2.841, -8.024], [-2.007, 2.888, -7.962], [-7.99, 4.43, -8.054], [-11.972, 4.377, -7.956], [-4.035, 4.391, -7.971], [-8.004, 0.0, -6.003], [-10.005, 1.308, -6.003], [-4.002, 0.0, -6.003], [-6.003, 1.308, -6.003], [0.0, 0.0, -6.003], [-2.001, 1.308, -6.003], [-8.004, 4.406, -4.002], [-10.005, 2.857, -4.002], [-4.002, 4.406, -4.002], [-6.003, 2.857, -4.002], [0.0, 4.406, -4.002], [-2.001, 2.857, -4.002], [-8.004, 0.0, -2.001], [-10.005, 1.308, -2.001], [-4.002, 0.0, -2.001], [-6.003, 1.308, -2.001], [0.0, 0.0, -2.001], [-2.001, 1.308, -2.001], [-8.004, 4.406, 0.0], [-10.005, 2.857, 0.0], [-4.002, 4.406, 0.0], [-6.003, 2.857, 0.0], [0.0, 4.406, 0.0], [-2.001, 2.857, 0.0], [-8.004, 0.0, 2.001], [-10.005, 1.308, 2.001], [-4.002, 0.0, 2.001], [-6.003, 1.308, 2.001], [0.0, 0.0, 2.001], [-2.001, 1.308, 2.001], [-8.004, 4.406, 4.002], [-10.005, 2.857, 4.002], [-4.002, 4.406, 4.002], [-6.003, 2.857, 4.002], [0.0, 4.406, 4.002], [-2.001, 2.857, 4.002], [-8.004, 0.0, 6.003], [-10.005, 1.308, 6.003], [-4.002, 0.0, 6.003], [-6.003, 1.308, 6.003], [0.0, 0.0, 6.003], [-2.001, 1.308, 6.003], [-11.978, 4.38, 7.936], [-4.03, 4.387, 7.972], [-8.016, 4.43, 8.06], [-2.007, 2.875, 7.986], [-6.045, 2.848, 8.014], [-9.969, 2.824, 8.06], [-11.976, 5.742, 9.864], [-4.052, 5.714, 9.939], [-2.02, 1.246, 9.929], [-6.035, 1.304, 10.025], [-8.014, 5.669, 10.147], [-9.981, 1.315, 10.128], [-11.979, 4.224, 11.644], [-2.048, 2.845, 11.862], [-4.05, 4.383, 11.892], [-6.101, 2.866, 12.03], [-8.002, 4.493, 12.281], [-9.922, 2.805, 12.245], [-11.92, 5.331, 13.624], [-4.188, 5.549, 13.945], [-6.167, 1.21, 13.996], [-2.418, 1.622, 14.057], [-9.968, 0.724, 14.233], [-7.881, 5.463, 14.48], [-10.602, 2.698, 14.893], [-4.707, 2.65, 14.985], [-1.834, 5.458, 15.035], [-8.531, 3.378, 15.219], [-2.571, 3.373, 15.456], [-6.206, 4.243, 15.609], [-0.18, 4.049, 15.729], [-6.914, 1.959, 16.024], [-0.953, 1.921, 16.194], [-9.987, 4.836, 16.127], [-4.059, 4.804, 16.287], [-10.751, 1.254, 16.59], [-4.769, 1.266, 16.772], [-8.286, 0.377, 16.926], [-2.383, 0.415, 17.161], [-9.063, 2.592, 17.427], [-3.104, 2.61, 17.604], [-0.15, 5.463, 17.544], [-6.153, 5.442, 17.623], [-6.879, 3.231, 18.006], [-0.883, 3.249, 18.068], [-4.483, 4.143, 18.517], [-10.452, 4.142, 18.354], [-5.213, 1.945, 18.983], [-11.18, 1.94, 18.893], [-2.255, 4.786, 19.026], [-8.266, 4.797, 18.91], [-3.021, 1.274, 19.495], [-8.99, 1.288, 19.369], [-6.603, 0.387, 19.845], [-0.574, 0.42, 19.8], [-7.338, 2.599, 20.286], [-1.325, 2.599, 20.305], [-4.397, 5.452, 20.41], [-10.385, 5.453, 20.28], [-5.152, 3.251, 20.891], [-11.121, 3.256, 20.794], [-2.724, 4.117, 21.25], [-8.704, 4.173, 21.186], [-3.456, 1.933, 21.728], [-9.457, 1.936, 21.642], [-0.518, 4.778, 21.672], [-6.522, 4.806, 21.767], [-1.237, 1.267, 22.198], [-7.252, 1.304, 22.206], [-4.86, 0.417, 22.647], [-10.823, 0.35, 22.552]]}, "structure_relaxed_in_r2scan": {"lattice_angstrom": [[0.0, 5.714, 0.0], [-12.006, 0.0, 0.0], [-5.224, 2.671, 41.168]], "species": ["Ni", "Ni", "Ni", "Ni", "Si", "Si", "Si", "Si", "Ni", "Ni", "Ni", "Ni", "Si", "Si", "Si", "Si", "Ni", "Ni", "Ni", "Ni", "P", "P", "Ga", "P", "Ga", "Ga", "In", "P", "In", "In", "P", "P", "P", "P", "Ga", "P", "Ga", "Ga", "In", "In", "In", "P", "P", "P", "Ga", "P", "Ga", "P", "Ga", "P", "P", "In", "P", "In", "P", "In", "Ga", "P", "Ga", "P", "Ga", "P", "P", "In", "P", "In", "P", "In", "Ga", "P", "Ga", "P", "Ga", "P", "P", "In", "P", "In", "P", "In", "Ga", "P", "Ga", "P", "Ga", "P", "P", "P", "P", "In", "In", "In", "Ga", "Ga", "P", "P", "Ga", "P", "P", "In", "P", "In", "P", "In", "Ga", "Ga", "P", "P", "P", "Ni", "Ni", "Ni", "Ni", "Si", "Si", "Si", "Si", "Ni", "Ni", "Ni", "Ni", "Si", "Si", "Si", "Si", "Ni", "Ni", "Ni", "Ni", "Si", "Si", "Si", "Si", "Ni", "Ni", "Ni", "Ni", "Si", "Si", "Si", "Si", "Ni", "Ni", "Ni", "Ni", "Si", "Si", "Si", "Si", "Ni", "Ni", "Ni", "Ni", "Si", "Si", "Si", "Si"], "cartesian_positions_angstrom": [[-0.298, 5.652, -17.977], [-6.294, 5.605, -18.093], [-9.384, 2.8, -18.017], [-3.372, 2.792, -17.989], [-4.09, 0.614, -17.639], [-10.118, 0.592, -17.557], [-7.728, 1.417, -17.29], [-1.745, 1.421, -17.083], [-2.472, 4.998, -16.788], [-8.449, 4.957, -16.722], [-11.571, 2.148, -16.671], [-5.56, 2.124, -16.641], [-6.365, 4.208, -16.268], [-0.306, 4.345, -16.056], [-9.943, 3.511, -15.836], [-3.974, 3.632, -15.778], [-4.879, 5.687, -15.644], [-1.913, 2.929, -15.499], [-7.805, 2.722, -15.464], [-10.53, 5.651, -15.39], [-6.157, 1.379, -14.482], [-9.826, 1.784, -14.36], [-8.08, 5.587, -14.337], [-1.949, 1.499, -13.899], [-0.259, 5.612, -13.826], [-3.637, 5.618, -13.754], [-6.01, 2.813, -12.29], [-7.99, 4.46, -12.156], [-10.003, 2.908, -12.07], [-1.976, 2.852, -11.8], [-0.012, 4.421, -11.833], [-4.004, 4.348, -11.858], [-6.011, 1.356, -10.136], [-9.981, 1.327, -10.067], [-7.978, 5.714, -10.093], [-2.006, 1.258, -9.88], [-4.044, 5.726, -9.93], [-11.978, 5.743, -9.895], [-6.031, 2.832, -8.05], [-9.961, 2.846, -8.025], [-2.008, 2.894, -7.961], [-7.992, 4.436, -8.049], [-11.974, 4.386, -7.96], [-4.038, 4.398, -7.971], [-8.004, 0.0, -6.003], [-10.005, 1.308, -6.003], [-4.002, 0.0, -6.003], [-6.003, 1.308, -6.003], [0.0, 0.0, -6.003], [-2.001, 1.308, -6.003], [-8.004, 4.406, -4.002], [-10.005, 2.857, -4.002], [-4.002, 4.406, -4.002], [-6.003, 2.857, -4.002], [0.0, 4.406, -4.002], [-2.001, 2.857, -4.002], [-8.004, 0.0, -2.001], [-10.005, 1.308, -2.001], [-4.002, 0.0, -2.001], [-6.003, 1.308, -2.001], [0.0, 0.0, -2.001], [-2.001, 1.308, -2.001], [-8.004, 4.406, 0.0], [-10.005, 2.857, 0.0], [-4.002, 4.406, 0.0], [-6.003, 2.857, 0.0], [0.0, 4.406, 0.0], [-2.001, 2.857, 0.0], [-8.004, 0.0, 2.001], [-10.005, 1.308, 2.001], [-4.002, 0.0, 2.001], [-6.003, 1.308, 2.001], [0.0, 0.0, 2.001], [-2.001, 1.308, 2.001], [-8.004, 4.406, 4.002], [-10.005, 2.857, 4.002], [-4.002, 4.406, 4.002], [-6.003, 2.857, 4.002], [0.0, 4.406, 4.002], [-2.001, 2.857, 4.002], [-8.004, 0.0, 6.003], [-10.005, 1.308, 6.003], [-4.002, 0.0, 6.003], [-6.003, 1.308, 6.003], [0.0, 0.0, 6.003], [-2.001, 1.308, 6.003], [-11.983, 4.376, 7.935], [-4.036, 4.385, 7.97], [-8.014, 4.426, 8.048], [-2.014, 2.873, 7.988], [-6.046, 2.844, 8.015], [-9.97, 2.826, 8.056], [-11.975, 5.738, 9.858], [-4.057, 5.711, 9.937], [-2.024, 1.244, 9.929], [-6.04, 1.306, 10.027], [-8.013, 5.66, 10.131], [-9.983, 1.308, 10.115], [-11.987, 4.229, 11.646], [-2.06, 2.853, 11.849], [-4.059, 4.394, 11.897], [-6.098, 2.86, 12.036], [-7.998, 4.499, 12.256], [-9.922, 2.821, 12.212], [-11.974, 5.389, 13.615], [-4.191, 5.577, 13.954], [-6.189, 1.217, 14.013], [-2.413, 1.636, 14.046], [-9.985, 0.724, 14.223], [-7.917, 5.448, 14.493], [-10.604, 2.696, 14.878], [-4.72, 2.642, 15.034], [-1.836, 5.473, 15.063], [-8.537, 3.36, 15.259], [-2.583, 3.383, 15.451], [-6.225, 4.239, 15.646], [-0.194, 4.048, 15.715], [-6.94, 1.951, 16.049], [-0.966, 1.934, 16.2], [-10.006, 4.855, 16.078], [-4.076, 4.814, 16.276], [-10.761, 1.261, 16.585], [-4.79, 1.267, 16.796], [-8.284, 0.338, 16.945], [-2.398, 0.398, 17.175], [-9.068, 2.57, 17.452], [-3.121, 2.616, 17.594], [-0.169, 5.464, 17.513], [-6.154, 5.432, 17.648], [-6.875, 3.21, 18.018], [-0.896, 3.251, 18.064], [-4.47, 4.158, 18.532], [-10.442, 4.17, 18.327], [-5.206, 1.942, 19.016], [-11.186, 1.946, 18.859], [-2.229, 4.792, 19.075], [-8.255, 4.788, 18.944], [-3.006, 1.292, 19.492], [-8.988, 1.28, 19.372], [-6.585, 0.362, 19.88], [-0.545, 0.427, 19.793], [-7.336, 2.58, 20.278], [-1.295, 2.596, 20.309], [-4.37, 5.457, 20.43], [-10.361, 5.436, 20.286], [-5.146, 3.245, 20.913], [-11.091, 3.232, 20.783], [-2.703, 4.119, 21.273], [-8.67, 4.178, 21.217], [-3.443, 1.933, 21.709], [-9.43, 1.934, 21.648], [-0.493, 4.775, 21.639], [-6.483, 4.806, 21.815], [-1.208, 1.28, 22.211], [-7.229, 1.328, 22.235], [-4.818, 0.415, 22.672], [-10.782, 0.325, 22.546]]}}, {"contact_face": "(001)", "contact_strains_percent": [4.2, -3.7], "area_angstrom2": 68.6, "formula": "Ga23In21Ni50P45Si40", "electron_barrier_eV": 0.87, "hole_barrier_eV": 0.86, "interface_energy_J_per_m2": 1.19, "k_mesh": [4, 4, 1], "largest_force_eV_per_angstrom": 0.101, "relaxation_settled": true, "thickest_mixed_layer_angstrom": 1.1, "contact_atoms": 90, "contact_atoms_over_3.6_angstrom_from_the_semiconductors": 55, "structure_from_the_learned_potential": {"lattice_angstrom": [[4.002, 5.714, 0.0], [-8.004, 5.714, 0.0], [-1.413, 3.32, 44.462]], "species": ["Ni", "Ni", "Ni", "Ni", "Si", "Si", "Si", "Si", "Si", "Si", "Si", "Si", "Ni", "Ni", "Ni", "Ni", "Ni", "Ni", "Ni", "Ni", "P", "P", "Ga", "Ga", "P", "Ga", "In", "In", "In", "P", "P", "P", "P", "P", "P", "Ga", "Ga", "Ga", "In", "In", "In", "P", "P", "P", "Ga", "P", "Ga", "P", "Ga", "P", "P", "In", "P", "In", "P", "In", "Ga", "P", "Ga", "P", "Ga", "P", "P", "In", "P", "In", "P", "In", "Ga", "P", "Ga", "P", "Ga", "P", "P", "In", "P", "In", "P", "In", "Ga", "P", "Ga", "P", "Ga", "P", "P", "P", "P", "In", "In", "In", "Ga", "P", "Ga", "Ga", "P", "P", "P", "In", "P", "In", "P", "In", "P", "Ni", "Ni", "Ga", "Ga", "P", "P", "Ni", "Ni", "Ni", "Ni", "Ni", "Ni", "Ni", "Ni", "Si", "Si", "Si", "Si", "Si", "Si", "Si", "Si", "Ni", "Ni", "Ni", "Ni", "Ni", "Ni", "Ni", "Ni", "Si", "Si", "Si", "Si", "Si", "Si", "Si", "Si", "Ni", "Ni", "Ni", "Ni", "Ni", "Ni", "Ni", "Ni", "Si", "Si", "Si", "Si", "Si", "Si", "Si", "Si", "Ni", "Ni", "Ni", "Ni", "Ni", "Ni", "Ni", "Ni", "Si", "Si", "Si", "Si", "Si", "Si", "Si", "Si", "Ni", "Ni", "Ni", "Ni"], "cartesian_positions_angstrom": [[-2.992, 5.544, -17.988], [-0.942, 8.55, -17.929], [1.0, 2.776, -17.884], [3.004, 5.602, -17.85], [-0.915, 6.311, -17.458], [-2.717, 3.285, -17.408], [-4.731, 9.005, -17.349], [-6.8, 6.195, -17.318], [-4.221, 6.509, -16.404], [1.626, 6.508, -16.321], [-0.293, 3.7, -16.206], [-2.24, 9.364, -16.164], [-4.11, 4.256, -15.974], [1.909, 4.142, -15.731], [-0.065, 1.4, -15.611], [-0.435, 7.448, -15.54], [-1.824, 5.375, -15.558], [-4.094, 8.432, -15.24], [-2.152, 2.84, -15.248], [-5.975, 5.779, -15.213], [-6.196, 7.902, -14.508], [-2.365, 7.309, -14.379], [0.277, 5.376, -14.219], [-4.12, 10.735, -14.221], [2.232, 6.893, -13.908], [-3.703, 5.199, -13.937], [-2.014, 8.463, -12.084], [-6.049, 8.555, -12.037], [-1.907, 2.898, -12.0], [0.027, 4.497, -11.998], [-3.988, 10.045, -11.934], [-4.007, 4.306, -11.83], [-6.012, 6.998, -10.041], [-1.999, 6.994, -10.021], [2.034, 7.029, -10.008], [0.027, 5.745, -9.988], [-4.002, 11.401, -9.986], [-4.006, 5.713, -9.931], [-6.004, 8.56, -8.021], [-2.005, 8.561, -8.017], [-1.984, 2.86, -8.004], [0.012, 4.414, -8.008], [-4.0, 10.108, -7.992], [-4.001, 4.391, -7.972], [-4.002, 5.714, -6.003], [-2.001, 7.021, -6.003], [4.002, 5.714, -6.003], [-6.003, 7.021, -6.003], [0.0, 5.714, -6.003], [2.001, 7.021, -6.003], [-4.002, 4.406, -4.002], [-2.001, 8.57, -4.002], [-4.002, 10.119, -4.002], [2.001, 2.857, -4.002], [0.0, 4.406, -4.002], [-2.001, 2.857, -4.002], [-4.002, 5.714, -2.001], [-2.001, 7.021, -2.001], [4.002, 5.714, -2.001], [-6.003, 7.021, -2.001], [0.0, 5.714, -2.001], [2.001, 7.021, -2.001], [-4.002, 4.406, 0.0], [-2.001, 8.57, 0.0], [-4.002, 10.119, 0.0], [2.001, 2.857, 0.0], [0.0, 4.406, 0.0], [-2.001, 2.857, 0.0], [-4.002, 5.714, 2.001], [-2.001, 7.021, 2.001], [4.002, 5.714, 2.001], [-6.003, 7.021, 2.001], [0.0, 5.714, 2.001], [2.001, 7.021, 2.001], [-4.002, 4.406, 4.002], [-2.001, 8.57, 4.002], [-4.002, 10.119, 4.002], [2.001, 2.857, 4.002], [0.0, 4.406, 4.002], [-2.001, 2.857, 4.002], [-4.002, 5.714, 6.003], [-2.001, 7.021, 6.003], [4.002, 5.714, 6.003], [-6.003, 7.021, 6.003], [0.0, 5.714, 6.003], [2.001, 7.021, 6.003], [-0.019, 4.387, 7.951], [-4.001, 10.144, 7.994], [-4.002, 4.352, 8.016], [-5.999, 8.614, 7.941], [-2.025, 8.569, 8.024], [-2.0, 2.801, 8.088], [0.033, 5.651, 9.938], [-5.979, 7.024, 9.88], [-3.98, 11.484, 9.963], [-4.026, 5.675, 9.981], [-1.988, 6.924, 9.963], [1.992, 7.024, 10.17], [-0.124, 4.189, 11.783], [-5.859, 8.58, 11.835], [-3.768, 10.169, 11.913], [-2.605, 7.774, 12.219], [-4.132, 5.159, 12.412], [-1.86, 2.022, 12.742], [0.637, 5.529, 13.299], [-1.942, 9.956, 13.312], [-4.565, 6.837, 13.738], [-2.209, 5.162, 14.024], [-4.234, 10.974, 14.133], [-0.353, 8.315, 14.131], [-6.292, 8.116, 14.335], [-2.36, 7.602, 14.841], [-0.364, 1.826, 14.927], [1.565, 4.558, 14.989], [-4.386, 4.659, 15.031], [-0.345, 6.164, 15.249], [-2.478, 3.106, 15.386], [-6.353, 6.162, 15.509], [-4.497, 8.839, 15.53], [-2.29, 9.57, 15.96], [-0.298, 3.809, 16.051], [1.885, 6.59, 16.072], [-4.096, 6.643, 16.096], [-1.674, 7.018, 16.978], [0.294, 1.313, 17.093], [-3.666, 4.124, 17.084], [2.278, 4.145, 17.132], [0.508, 7.542, 17.629], [-3.49, 10.429, 17.647], [-1.494, 4.745, 17.681], [-5.482, 7.56, 17.692], [-1.487, 8.992, 18.225], [2.522, 6.141, 18.292], [-3.449, 6.158, 18.277], [0.488, 3.289, 18.302], [-3.711, 8.458, 18.837], [0.29, 5.596, 18.853], [-5.71, 5.583, 18.828], [-1.737, 2.734, 18.827], [-4.154, 10.912, 19.862], [-0.169, 8.057, 19.827], [-6.165, 8.057, 19.867], [-2.157, 5.214, 19.887], [1.612, 4.655, 20.419], [-2.384, 7.519, 20.414], [-0.399, 1.794, 20.405], [-4.393, 4.642, 20.398], [-4.393, 8.942, 21.05], [-0.38, 6.096, 21.061], [-6.394, 6.079, 21.048], [-2.402, 3.217, 21.037], [-2.157, 9.487, 21.598], [1.851, 6.627, 21.607], [-4.15, 6.619, 21.57], [-0.172, 3.776, 21.582], [2.279, 4.173, 22.621], [-1.717, 7.028, 22.628], [0.27, 1.311, 22.61], [-3.725, 4.158, 22.608], [-3.487, 10.43, 23.17], [0.523, 7.569, 23.176], [-5.49, 7.565, 23.119], [-1.496, 4.707, 23.177], [-1.48, 9.005, 23.804], [2.521, 6.137, 23.821], [-3.486, 6.126, 23.785], [0.499, 3.295, 23.786], [-3.711, 8.427, 24.3], [0.267, 5.598, 24.362], [-5.723, 5.609, 24.33], [-1.718, 2.735, 24.388], [-4.138, 10.916, 25.411], [-0.148, 8.043, 25.374], [-6.177, 8.058, 25.311], [-2.173, 5.205, 25.402], [1.603, 4.642, 25.904], [-2.357, 7.545, 25.92], [-0.39, 1.799, 25.96], [-4.407, 4.615, 25.886]]}, "structure_relaxed_in_r2scan": {"lattice_angstrom": [[4.002, 5.714, 0.0], [-8.004, 5.714, 0.0], [-1.437, 3.357, 44.51]], "species": ["Ni", "Ni", "Ni", "Ni", "Si", "Si", "Si", "Si", "Si", "Si", "Si", "Si", "Ni", "Ni", "Ni", "Ni", "Ni", "Ni", "Ni", "Ni", "P", "P", "Ga", "Ga", "P", "Ga", "In", "In", "In", "P", "P", "P", "P", "P", "P", "Ga", "Ga", "Ga", "In", "In", "In", "P", "P", "P", "Ga", "P", "Ga", "P", "Ga", "P", "P", "In", "P", "In", "P", "In", "Ga", "P", "Ga", "P", "Ga", "P", "P", "In", "P", "In", "P", "In", "Ga", "P", "Ga", "P", "Ga", "P", "P", "In", "P", "In", "P", "In", "Ga", "P", "Ga", "P", "Ga", "P", "P", "P", "P", "In", "In", "In", "Ga", "P", "Ga", "Ga", "P", "P", "P", "In", "P", "In", "P", "In", "P", "Ni", "Ni", "Ga", "Ga", "P", "P", "Ni", "Ni", "Ni", "Ni", "Ni", "Ni", "Ni", "Ni", "Si", "Si", "Si", "Si", "Si", "Si", "Si", "Si", "Ni", "Ni", "Ni", "Ni", "Ni", "Ni", "Ni", "Ni", "Si", "Si", "Si", "Si", "Si", "Si", "Si", "Si", "Ni", "Ni", "Ni", "Ni", "Ni", "Ni", "Ni", "Ni", "Si", "Si", "Si", "Si", "Si", "Si", "Si", "Si", "Ni", "Ni", "Ni", "Ni", "Ni", "Ni", "Ni", "Ni", "Si", "Si", "Si", "Si", "Si", "Si", "Si", "Si", "Ni", "Ni", "Ni", "Ni"], "cartesian_positions_angstrom": [[-2.988, 5.529, -17.992], [-0.945, 8.515, -17.923], [0.999, 2.739, -17.898], [3.01, 5.576, -17.854], [-0.908, 6.276, -17.415], [-2.715, 3.269, -17.428], [-4.732, 8.977, -17.349], [-6.785, 6.169, -17.312], [-4.228, 6.495, -16.44], [1.607, 6.487, -16.336], [-0.327, 3.721, -16.244], [-2.245, 9.354, -16.182], [-4.105, 4.243, -15.982], [1.887, 4.084, -15.712], [-0.023, 1.427, -15.602], [-0.465, 7.446, -15.514], [-1.863, 5.386, -15.517], [-4.088, 8.399, -15.254], [-2.161, 2.827, -15.254], [-5.97, 5.76, -15.219], [-6.156, 7.864, -14.458], [-2.365, 7.321, -14.342], [0.278, 5.384, -14.238], [-4.106, 10.674, -14.279], [2.275, 6.898, -13.934], [-3.779, 5.239, -13.93], [-2.026, 8.476, -12.063], [-6.039, 8.569, -12.006], [-1.916, 2.922, -12.022], [0.034, 4.51, -12.006], [-3.989, 10.076, -11.951], [-4.016, 4.316, -11.821], [-6.011, 6.998, -10.022], [-2.0, 7.005, -10.008], [2.032, 7.048, -10.026], [0.025, 5.756, -9.993], [-4.005, 11.409, -9.994], [-4.0, 5.717, -9.922], [-6.005, 8.561, -8.018], [-2.009, 8.569, -8.012], [-1.981, 2.862, -8.007], [0.015, 4.421, -8.012], [-4.006, 10.118, -7.994], [-4.0, 4.392, -7.966], [-4.002, 5.714, -6.003], [-2.001, 7.021, -6.003], [4.002, 5.714, -6.003], [-6.003, 7.021, -6.003], [0.0, 5.714, -6.003], [2.001, 7.021, -6.003], [-4.002, 4.406, -4.002], [-2.001, 8.57, -4.002], [-4.002, 10.119, -4.002], [2.001, 2.857, -4.002], [0.0, 4.406, -4.002], [-2.001, 2.857, -4.002], [-4.002, 5.714, -2.001], [-2.001, 7.021, -2.001], [4.002, 5.714, -2.001], [-6.003, 7.021, -2.001], [0.0, 5.714, -2.001], [2.001, 7.021, -2.001], [-4.002, 4.406, 0.0], [-2.001, 8.57, 0.0], [-4.002, 10.119, 0.0], [2.001, 2.857, 0.0], [0.0, 4.406, 0.0], [-2.001, 2.857, 0.0], [-4.002, 5.714, 2.001], [-2.001, 7.021, 2.001], [4.002, 5.714, 2.001], [-6.003, 7.021, 2.001], [0.0, 5.714, 2.001], [2.001, 7.021, 2.001], [-4.002, 4.406, 4.002], [-2.001, 8.57, 4.002], [-4.002, 10.119, 4.002], [2.001, 2.857, 4.002], [0.0, 4.406, 4.002], [-2.001, 2.857, 4.002], [-4.002, 5.714, 6.003], [-2.001, 7.021, 6.003], [4.002, 5.714, 6.003], [-6.003, 7.021, 6.003], [0.0, 5.714, 6.003], [2.001, 7.021, 6.003], [-0.01, 4.396, 7.947], [-3.994, 10.147, 7.991], [-3.99, 4.347, 7.988], [-5.993, 8.619, 7.938], [-2.017, 8.57, 8.024], [-1.986, 2.804, 8.084], [0.054, 5.659, 9.941], [-5.958, 7.014, 9.859], [-3.978, 11.493, 9.953], [-3.993, 5.677, 9.943], [-1.966, 6.938, 9.966], [2.004, 7.049, 10.177], [-0.055, 4.166, 11.759], [-5.807, 8.56, 11.819], [-3.749, 10.193, 11.922], [-2.659, 7.748, 12.224], [-4.084, 5.113, 12.352], [-1.699, 2.046, 12.717], [0.625, 5.563, 13.277], [-1.89, 9.912, 13.271], [-4.579, 6.766, 13.721], [-2.226, 5.122, 14.034], [-4.259, 10.974, 14.125], [-0.464, 8.336, 14.21], [-6.278, 8.084, 14.324], [-2.419, 7.554, 14.85], [-0.358, 1.836, 14.924], [1.524, 4.541, 14.964], [-4.418, 4.682, 15.071], [-0.343, 6.148, 15.306], [-2.55, 3.04, 15.31], [-6.377, 6.153, 15.558], [-4.526, 8.85, 15.544], [-2.315, 9.541, 15.93], [-0.328, 3.794, 16.067], [1.898, 6.561, 16.068], [-4.132, 6.648, 16.104], [-1.716, 7.036, 16.984], [0.273, 1.341, 17.088], [-3.647, 4.124, 17.073], [2.249, 4.15, 17.108], [0.506, 7.536, 17.602], [-3.493, 10.427, 17.636], [-1.48, 4.77, 17.686], [-5.493, 7.565, 17.7], [-1.479, 8.99, 18.23], [2.52, 6.145, 18.306], [-3.464, 6.152, 18.304], [0.49, 3.294, 18.329], [-3.722, 8.47, 18.835], [0.282, 5.615, 18.862], [-5.736, 5.591, 18.826], [-1.746, 2.749, 18.82], [-4.144, 10.9, 19.844], [-0.167, 8.048, 19.806], [-6.153, 8.047, 19.861], [-2.153, 5.211, 19.878], [1.604, 4.666, 20.42], [-2.395, 7.529, 20.407], [-0.41, 1.804, 20.408], [-4.405, 4.65, 20.377], [-4.399, 8.95, 21.076], [-0.391, 6.103, 21.074], [-6.411, 6.08, 21.072], [-2.411, 3.221, 21.04], [-2.152, 9.487, 21.605], [1.852, 6.627, 21.624], [-4.154, 6.616, 21.571], [-0.166, 3.775, 21.596], [2.273, 4.188, 22.627], [-1.727, 7.04, 22.625], [0.257, 1.319, 22.618], [-3.735, 4.171, 22.594], [-3.481, 10.429, 23.19], [0.525, 7.576, 23.188], [-5.484, 7.565, 23.139], [-1.495, 4.704, 23.182], [-1.474, 9.007, 23.811], [2.519, 6.139, 23.853], [-3.482, 6.124, 23.782], [0.504, 3.298, 23.805], [-3.723, 8.444, 24.355], [0.24, 5.616, 24.398], [-5.732, 5.622, 24.392], [-1.728, 2.752, 24.43], [-4.134, 10.914, 25.433], [-0.152, 8.043, 25.389], [-6.18, 8.05, 25.341], [-2.19, 5.207, 25.417], [1.58, 4.659, 25.921], [-2.367, 7.56, 25.943], [-0.418, 1.812, 25.996], [-4.42, 4.62, 25.929]]}}, {"contact_face": "(010)", "contact_strains_percent": [4.5, 2.6], "area_angstrom2": 91.5, "formula": "Ga28In28Ni49P56Si46", "electron_barrier_eV": 0.71, "hole_barrier_eV": 1.02, "interface_energy_J_per_m2": 1.26, "k_mesh": [6, 2, 1], "largest_force_eV_per_angstrom": 0.068, "relaxation_settled": true, "thickest_mixed_layer_angstrom": 0.0, "contact_atoms": 95, "contact_atoms_over_3.6_angstrom_from_the_semiconductors": 62, "structure_from_the_learned_potential": {"lattice_angstrom": [[0.0, 5.714, 0.0], [-16.008, 0.0, 0.0], [4.951, -0.4, 40.791]], "species": ["Si", "Si", "Si", "Si", "Si", "Si", "Ni", "Ni", "Ni", "Ni", "Ni", "Ni", "Ni", "Ni", "Ni", "Si", "Ni", "Si", "Ni", "Si", "Ni", "Si", "Si", "Si", "Ni", "Ni", "Ni", "Ni", "Si", "Ni", "Si", "Si", "Si", "Si", "Ni", "P", "P", "Ga", "Ga", "P", "Ga", "P", "Ga", "In", "In", "P", "P", "In", "In", "P", "P", "P", "P", "Ga", "P", "P", "Ga", "Ga", "Ga", "In", "In", "In", "In", "P", "P", "P", "P", "Ga", "P", "Ga", "P", "Ga", "P", "Ga", "P", "P", "In", "P", "In", "P", "In", "P", "In", "Ga", "P", "Ga", "P", "Ga", "P", "Ga", "P", "P", "In", "P", "In", "P", "In", "P", "In", "Ga", "P", "Ga", "P", "Ga", "P", "Ga", "P", "P", "In", "P", "In", "P", "In", "P", "In", "Ga", "P", "Ga", "P", "Ga", "P", "Ga", "P", "P", "P", "P", "P", "In", "In", "In", "In", "Ga", "Ga", "P", "P", "Ga", "P", "Ga", "P", "P", "In", "P", "P", "In", "In", "In", "P", "Ni", "Si", "Ni", "Si", "Si", "Si", "Si", "Ni", "Ni", "Ni", "Ni", "Ni", "Si", "Si", "Ni", "Si", "Si", "Ni", "Ni", "Ni", "Si", "Si", "Ni", "Ni", "Ni", "Ni", "Ni", "Ni", "Ni", "Ni", "Si", "Si", "Si", "Si", "Si", "Si", "Si", "Si", "Si", "Ni", "Ni", "Ni", "Si", "Si", "Si", "Ni", "Ni", "Ni", "Ni", "Ni", "Ni", "Si", "Si", "Si", "Ni", "Ni", "Ni", "Si", "Si", "Si"], "cartesian_positions_angstrom": [[-11.795, 2.885, -19.01], [-6.463, 2.883, -18.991], [-1.108, 2.875, -18.958], [-14.49, 0.823, -18.956], [-9.09, 0.818, -18.97], [-3.781, 0.802, -18.928], [-10.842, 5.035, -19.002], [-2.864, 4.375, -18.93], [-5.501, 5.035, -18.958], [-13.53, 4.357, -18.932], [-8.182, 4.356, -18.896], [-0.201, 5.023, -18.824], [-2.767, 2.232, -17.519], [-5.466, 1.53, -17.522], [-10.774, 1.493, -17.532], [-7.099, 5.74, -17.395], [-13.407, 2.171, -17.397], [-12.51, 5.763, -17.414], [-0.159, 1.491, -17.358], [-9.889, 3.657, -17.363], [-8.118, 2.162, -17.332], [-1.964, 5.803, -17.303], [-15.172, 3.575, -17.312], [-4.566, 3.645, -17.313], [-8.193, 4.352, -16.03], [-0.288, 4.953, -16.014], [-2.928, 4.304, -15.995], [-13.474, 4.353, -15.987], [-14.538, 0.739, -15.926], [-10.896, 5.088, -15.911], [-11.746, 2.907, -15.852], [-6.446, 2.866, -15.826], [-9.098, 0.788, -15.824], [-1.278, 2.818, -15.802], [-5.549, 5.032, -15.777], [-10.738, 1.451, -14.386], [-5.794, 1.326, -14.248], [-3.674, 5.745, -14.272], [-7.509, 5.434, -14.083], [-1.836, 1.544, -13.957], [-12.416, 5.398, -13.973], [-14.172, 1.236, -13.774], [-0.125, 5.628, -13.725], [-10.013, 2.776, -12.194], [-5.869, 2.831, -12.101], [-3.989, 4.552, -12.092], [-7.957, 4.317, -12.064], [-14.034, 2.931, -11.903], [-2.079, 2.93, -11.89], [-11.974, 4.358, -11.921], [-0.055, 4.387, -11.776], [-9.965, 1.289, -10.111], [-5.997, 1.303, -10.07], [-7.979, 5.674, -10.051], [-13.991, 1.302, -9.969], [-2.036, 1.313, -9.955], [-4.011, 5.702, -10.002], [-11.985, 5.721, -9.97], [-0.012, 5.77, -9.884], [-9.979, 2.826, -8.048], [-6.013, 2.835, -8.027], [-13.987, 2.876, -7.983], [-2.022, 2.877, -7.975], [-7.998, 4.407, -8.03], [-4.028, 4.405, -8.006], [-11.97, 4.401, -7.997], [0.001, 4.398, -7.96], [-12.006, 0.0, -6.003], [-14.007, 1.308, -6.003], [-8.004, 0.0, -6.003], [-10.005, 1.308, -6.003], [-4.002, 0.0, -6.003], [-6.003, 1.308, -6.003], [0.0, 0.0, -6.003], [-2.001, 1.308, -6.003], [-12.006, 4.406, -4.002], [-14.007, 2.857, -4.002], [-8.004, 4.406, -4.002], [-10.005, 2.857, -4.002], [-4.002, 4.406, -4.002], [-6.003, 2.857, -4.002], [0.0, 4.406, -4.002], [-2.001, 2.857, -4.002], [-12.006, 0.0, -2.001], [-14.007, 1.308, -2.001], [-8.004, 0.0, -2.001], [-10.005, 1.308, -2.001], [-4.002, 0.0, -2.001], [-6.003, 1.308, -2.001], [0.0, 0.0, -2.001], [-2.001, 1.308, -2.001], [-12.006, 4.406, 0.0], [-14.007, 2.857, 0.0], [-8.004, 4.406, 0.0], [-10.005, 2.857, 0.0], [-4.002, 4.406, 0.0], [-6.003, 2.857, 0.0], [0.0, 4.406, 0.0], [-2.001, 2.857, 0.0], [-12.006, 0.0, 2.001], [-14.007, 1.308, 2.001], [-8.004, 0.0, 2.001], [-10.005, 1.308, 2.001], [-4.002, 0.0, 2.001], [-6.003, 1.308, 2.001], [0.0, 0.0, 2.001], [-2.001, 1.308, 2.001], [-12.006, 4.406, 4.002], [-14.007, 2.857, 4.002], [-8.004, 4.406, 4.002], [-10.005, 2.857, 4.002], [-4.002, 4.406, 4.002], [-6.003, 2.857, 4.002], [0.0, 4.406, 4.002], [-2.001, 2.857, 4.002], [-12.006, 0.0, 6.003], [-14.007, 1.308, 6.003], [-8.004, 0.0, 6.003], [-10.005, 1.308, 6.003], [-4.002, 0.0, 6.003], [-6.003, 1.308, 6.003], [0.0, 0.0, 6.003], [-2.001, 1.308, 6.003], [-8.052, 4.382, 7.961], [-11.981, 4.393, 7.987], [-3.994, 4.408, 8.013], [-16.01, 4.415, 8.034], [-14.01, 2.888, 7.976], [-1.989, 2.874, 7.98], [-6.017, 2.884, 8.011], [-10.018, 2.806, 8.042], [-8.091, 5.704, 9.91], [-11.958, 5.74, 9.939], [-14.025, 1.218, 9.885], [-6.029, 1.212, 9.919], [-3.956, 5.724, 9.997], [-1.962, 1.324, 9.975], [-0.028, 5.657, 10.09], [-10.026, 1.395, 10.143], [-8.014, 4.384, 11.921], [-13.556, 2.51, 11.93], [-12.03, 4.528, 11.981], [-3.796, 4.579, 12.094], [-6.588, 2.185, 12.129], [-2.009, 2.644, 12.12], [-10.089, 2.807, 12.456], [-0.305, 4.857, 12.444], [-5.852, 4.638, 12.744], [-2.42, 5.4, 13.783], [-0.545, 1.057, 13.87], [-15.493, 3.234, 13.906], [-7.668, 5.378, 13.974], [-12.808, 5.412, 13.976], [-4.84, 3.2, 14.104], [-11.122, 1.131, 14.147], [-8.466, 1.761, 14.202], [-5.834, 1.084, 14.249], [-13.793, 1.771, 14.24], [-3.135, 1.774, 14.286], [-1.402, 2.448, 15.492], [-14.929, 0.37, 15.476], [-13.913, 3.997, 15.48], [-12.114, 2.57, 15.498], [-9.542, 0.351, 15.529], [-5.953, 4.624, 15.532], [-3.154, 3.961, 15.551], [-0.593, 4.609, 15.524], [-4.164, 0.323, 15.597], [-6.876, 2.512, 15.611], [-8.573, 3.991, 15.662], [-11.326, 4.704, 15.665], [-13.856, 1.786, 16.994], [-3.14, 1.777, 17.08], [-8.547, 1.779, 17.094], [-5.841, 1.088, 17.108], [-11.204, 1.129, 17.114], [-0.489, 1.093, 17.13], [-10.268, 3.283, 17.08], [-4.888, 3.291, 17.11], [-15.562, 3.294, 17.097], [-2.192, 5.31, 17.128], [-12.955, 5.338, 17.126], [-7.57, 5.335, 17.165], [-6.852, 2.45, 18.684], [-12.21, 2.448, 18.679], [-1.485, 2.455, 18.69], [-3.212, 3.941, 18.658], [-8.589, 3.947, 18.672], [-13.907, 3.949, 18.689], [-4.159, 0.426, 18.667], [-9.545, 0.436, 18.681], [-14.821, 0.463, 18.687], [-5.886, 4.647, 18.72], [-11.262, 4.646, 18.655], [-0.532, 4.643, 18.706], [-5.842, 1.09, 20.267], [-11.2, 1.093, 20.266], [-0.504, 1.092, 20.273], [-4.874, 3.272, 20.252], [-10.273, 3.326, 20.282], [-15.551, 3.279, 20.274], [-8.554, 1.8, 20.267], [-13.842, 1.782, 20.314], [-3.167, 1.787, 20.248], [-7.6, 5.317, 20.255], [-12.896, 5.291, 20.29], [-2.233, 5.292, 20.263]]}, "structure_relaxed_in_r2scan": {"lattice_angstrom": [[0.0, 5.714, 0.0], [-16.008, 0.0, 0.0], [4.947, -0.393, 40.814]], "species": ["Si", "Si", "Si", "Si", "Si", "Si", "Ni", "Ni", "Ni", "Ni", "Ni", "Ni", "Ni", "Ni", "Ni", "Si", "Ni", "Si", "Ni", "Si", "Ni", "Si", "Si", "Si", "Ni", "Ni", "Ni", "Ni", "Si", "Ni", "Si", "Si", "Si", "Si", "Ni", "P", "P", "Ga", "Ga", "P", "Ga", "P", "Ga", "In", "In", "P", "P", "In", "In", "P", "P", "P", "P", "Ga", "P", "P", "Ga", "Ga", "Ga", "In", "In", "In", "In", "P", "P", "P", "P", "Ga", "P", "Ga", "P", "Ga", "P", "Ga", "P", "P", "In", "P", "In", "P", "In", "P", "In", "Ga", "P", "Ga", "P", "Ga", "P", "Ga", "P", "P", "In", "P", "In", "P", "In", "P", "In", "Ga", "P", "Ga", "P", "Ga", "P", "Ga", "P", "P", "In", "P", "In", "P", "In", "P", "In", "Ga", "P", "Ga", "P", "Ga", "P", "Ga", "P", "P", "P", "P", "P", "In", "In", "In", "In", "Ga", "Ga", "P", "P", "Ga", "P", "Ga", "P", "P", "In", "P", "P", "In", "In", "In", "P", "Ni", "Si", "Ni", "Si", "Si", "Si", "Si", "Ni", "Ni", "Ni", "Ni", "Ni", "Si", "Si", "Ni", "Si", "Si", "Ni", "Ni", "Ni", "Si", "Si", "Ni", "Ni", "Ni", "Ni", "Ni", "Ni", "Ni", "Ni", "Si", "Si", "Si", "Si", "Si", "Si", "Si", "Si", "Si", "Ni", "Ni", "Ni", "Si", "Si", "Si", "Ni", "Ni", "Ni", "Ni", "Ni", "Ni", "Si", "Si", "Si", "Ni", "Ni", "Ni", "Si", "Si", "Si"], "cartesian_positions_angstrom": [[-11.799, 2.884, -19.029], [-6.5, 2.874, -18.985], [-1.08, 2.862, -18.952], [-14.493, 0.831, -18.956], [-9.098, 0.834, -18.992], [-3.772, 0.792, -18.911], [-10.858, 5.024, -19.046], [-2.84, 4.379, -18.965], [-5.495, 5.018, -18.929], [-13.536, 4.366, -18.936], [-8.212, 4.353, -18.907], [-0.195, 5.013, -18.81], [-2.745, 2.224, -17.538], [-5.493, 1.526, -17.54], [-10.782, 1.49, -17.545], [-7.133, 5.743, -17.414], [-13.386, 2.163, -17.398], [-12.503, 5.759, -17.418], [-0.145, 1.48, -17.35], [-9.896, 3.67, -17.36], [-8.137, 2.163, -17.329], [-1.943, 5.797, -17.306], [-15.154, 3.558, -17.286], [-4.556, 3.608, -17.32], [-8.185, 4.37, -16.035], [-0.272, 4.949, -16.022], [-2.936, 4.319, -16.022], [-13.436, 4.352, -15.99], [-14.518, 0.72, -15.916], [-10.93, 5.07, -15.9], [-11.734, 2.876, -15.852], [-6.483, 2.848, -15.828], [-9.149, 0.758, -15.89], [-1.279, 2.824, -15.816], [-5.55, 5.016, -15.826], [-10.697, 1.469, -14.364], [-5.83, 1.343, -14.235], [-3.681, 5.749, -14.305], [-7.443, 5.357, -14.086], [-1.857, 1.571, -13.962], [-12.401, 5.421, -13.959], [-14.174, 1.216, -13.753], [-0.148, 5.648, -13.749], [-10.022, 2.774, -12.173], [-5.857, 2.84, -12.085], [-3.985, 4.568, -12.092], [-7.961, 4.312, -12.051], [-14.04, 2.936, -11.92], [-2.084, 2.935, -11.89], [-11.978, 4.362, -11.917], [-0.061, 4.392, -11.793], [-9.97, 1.292, -10.092], [-5.993, 1.309, -10.058], [-7.978, 5.681, -10.05], [-13.995, 1.311, -9.976], [-2.034, 1.316, -9.957], [-4.009, 5.706, -10.005], [-11.989, 5.726, -9.972], [-0.01, 5.765, -9.9], [-9.982, 2.832, -8.047], [-6.011, 2.841, -8.025], [-13.991, 2.873, -7.99], [-2.019, 2.876, -7.98], [-7.998, 4.411, -8.023], [-4.024, 4.407, -8.003], [-11.977, 4.403, -7.993], [-0.0, 4.402, -7.96], [-12.006, 0.0, -6.003], [-14.007, 1.308, -6.003], [-8.004, 0.0, -6.003], [-10.005, 1.308, -6.003], [-4.002, 0.0, -6.003], [-6.003, 1.308, -6.003], [0.0, 0.0, -6.003], [-2.001, 1.308, -6.003], [-12.006, 4.406, -4.002], [-14.007, 2.857, -4.002], [-8.004, 4.406, -4.002], [-10.005, 2.857, -4.002], [-4.002, 4.406, -4.002], [-6.003, 2.857, -4.002], [0.0, 4.406, -4.002], [-2.001, 2.857, -4.002], [-12.006, 0.0, -2.001], [-14.007, 1.308, -2.001], [-8.004, 0.0, -2.001], [-10.005, 1.308, -2.001], [-4.002, 0.0, -2.001], [-6.003, 1.308, -2.001], [0.0, 0.0, -2.001], [-2.001, 1.308, -2.001], [-12.006, 4.406, 0.0], [-14.007, 2.857, 0.0], [-8.004, 4.406, 0.0], [-10.005, 2.857, 0.0], [-4.002, 4.406, 0.0], [-6.003, 2.857, 0.0], [0.0, 4.406, 0.0], [-2.001, 2.857, 0.0], [-12.006, 0.0, 2.001], [-14.007, 1.308, 2.001], [-8.004, 0.0, 2.001], [-10.005, 1.308, 2.001], [-4.002, 0.0, 2.001], [-6.003, 1.308, 2.001], [0.0, 0.0, 2.001], [-2.001, 1.308, 2.001], [-12.006, 4.406, 4.002], [-14.007, 2.857, 4.002], [-8.004, 4.406, 4.002], [-10.005, 2.857, 4.002], [-4.002, 4.406, 4.002], [-6.003, 2.857, 4.002], [0.0, 4.406, 4.002], [-2.001, 2.857, 4.002], [-12.006, 0.0, 6.003], [-14.007, 1.308, 6.003], [-8.004, 0.0, 6.003], [-10.005, 1.308, 6.003], [-4.002, 0.0, 6.003], [-6.003, 1.308, 6.003], [0.0, 0.0, 6.003], [-2.001, 1.308, 6.003], [-8.044, 4.381, 7.958], [-11.984, 4.395, 7.992], [-3.997, 4.402, 8.0], [-16.005, 4.41, 8.018], [-14.01, 2.879, 7.984], [-1.987, 2.868, 7.989], [-6.015, 2.879, 8.011], [-10.015, 2.809, 8.042], [-8.079, 5.692, 9.918], [-11.956, 5.746, 9.946], [-14.025, 1.225, 9.901], [-6.028, 1.214, 9.918], [-3.958, 5.713, 9.992], [-1.956, 1.303, 9.966], [-0.026, 5.628, 10.087], [-10.016, 1.39, 10.129], [-8.0, 4.367, 11.93], [-13.564, 2.548, 11.94], [-12.007, 4.538, 11.986], [-3.788, 4.53, 12.063], [-6.56, 2.224, 12.121], [-1.997, 2.618, 12.118], [-10.074, 2.776, 12.451], [-0.319, 4.855, 12.44], [-5.81, 4.662, 12.799], [-2.416, 5.371, 13.774], [-0.558, 1.05, 13.891], [-15.495, 3.245, 13.9], [-7.666, 5.38, 13.966], [-12.803, 5.429, 13.992], [-4.819, 3.181, 14.116], [-11.107, 1.16, 14.194], [-8.473, 1.755, 14.245], [-5.84, 1.096, 14.239], [-13.818, 1.774, 14.232], [-3.121, 1.753, 14.277], [-1.407, 2.451, 15.495], [-14.933, 0.366, 15.47], [-13.928, 4.0, 15.499], [-12.152, 2.575, 15.504], [-9.534, 0.311, 15.539], [-5.934, 4.636, 15.537], [-3.153, 3.956, 15.552], [-0.61, 4.607, 15.507], [-4.163, 0.328, 15.592], [-6.845, 2.525, 15.601], [-8.555, 3.979, 15.668], [-11.353, 4.715, 15.693], [-13.866, 1.79, 17.013], [-3.12, 1.77, 17.102], [-8.542, 1.768, 17.075], [-5.825, 1.091, 17.106], [-11.217, 1.14, 17.124], [-0.49, 1.102, 17.14], [-10.264, 3.276, 17.042], [-4.873, 3.301, 17.111], [-15.566, 3.313, 17.117], [-2.185, 5.294, 17.128], [-12.987, 5.338, 17.131], [-7.556, 5.337, 17.15], [-6.867, 2.44, 18.668], [-12.228, 2.456, 18.679], [-1.483, 2.452, 18.709], [-3.212, 3.955, 18.69], [-8.592, 3.957, 18.662], [-13.913, 3.966, 18.743], [-4.166, 0.429, 18.667], [-9.546, 0.444, 18.666], [-14.839, 0.49, 18.712], [-5.892, 4.639, 18.736], [-11.266, 4.644, 18.61], [-0.538, 4.637, 18.743], [-5.843, 1.101, 20.267], [-11.191, 1.117, 20.239], [-0.503, 1.095, 20.328], [-4.882, 3.27, 20.254], [-10.261, 3.363, 20.285], [-15.554, 3.28, 20.316], [-8.561, 1.79, 20.272], [-13.829, 1.776, 20.36], [-3.173, 1.788, 20.233], [-7.604, 5.312, 20.257], [-12.857, 5.296, 20.302], [-2.23, 5.292, 20.3]]}}], "notes_on_the_results": {"notes": ["the search could add or remove atoms at the chemical potentials given, as if from a reservoir, and the interface energy includes what that gained; had the two crystals been their only source, with pure elements left over or the alloy's proportions shifted, the same cells would give 1.50 J/m², or less if those elements reacted in turn"]}, "run_times": ["structure search with the learned potential PET-MAD, 4 runs (157 to 216 atoms): 664 to 1,244 s each on 16 vCPUs (AMD EPYC, Intel Xeon).", "r²SCAN relaxation in our DFT code, 4 runs (157 to 216 atoms): 182 to 318 s each on 16 vCPUs (AMD EPYC, Intel Xeon).", "r²SCAN single point in our DFT code (216 atoms): 1,267 s on 60 vCPUs (Intel Xeon).", "r²SCAN single point in our DFT code, 2 runs (157 to 179 atoms): 227 to 370 s each on 16 vCPUs (AMD EPYC).", "r²SCAN single point in our DFT code (207 atoms): 245 s on 60 vCPUs (Intel Xeon)."]}